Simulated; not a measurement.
{"formula": "MnAuPaO6", "space_group": "P4_2nm", "property": "magnetic ground state among collinear orders", "method": {"name": "r²SCAN+U (U = 1.7 eV on Mn)", "program": "dft", "known_error": "On oxides and halides with a U in our tests, it told rightly whether a magnet has a net moment or is an antiferromagnet in 158 of 184, missed measured ordered moments by 0.3 μB on average, and gave an order to 10 of 11 that really have none."}, "notes": ["The moments are spins alone, and a site's is that within a sphere whose radius is about 0.4 of its atom's shortest bond.", "A label such as O3 counts that element's sites, in the structure's order.", "The values with spin–orbit coupling rest on a further run, with no atom moved and the spins started along c. All the others leave it out.", "Few compounds of Pa have been made, so a missing competing phase is likelier than usual.", "The ground state's band edges weren't searched for again with spin–orbit coupling, so its gap with that may be too wide. The ground state's two gaps alone don't show whether spin–orbit coupling has inverted the bands.", "In our tests on oxides, the gap in r²SCAN with a U missed measured ones by 0.5 eV on average, and was about as often too wide as too narrow."], "caution": "Some of these results are doubtful; see the notes after them.", "structure": {"cell": {"a": 4.994, "c": 9.285}, "sites": [["Mn", "2a", 0, 0, 0], ["Au", "2a", 0, 0, 0.3311], ["Pa", "2a", 0, 0, 0.6675], ["O", "4c", 0.1713, 0.1713, 0.8529], ["O", "4c", 0.179, 0.179, 0.1616], ["O", "4c", 0.2078, 0.2078, 0.4965]], "relaxed_in": "r²SCAN+U (U = 1.7 eV on Mn)", "starting_structure": "a calculated one from the Alexandria database"}, "values": {"magnetic_order": "antiferromagnetic", "kind_of_order_is_decided_in_this_method": true, "net_moment_μB_per_formula_unit": 0.0, "site_moments_μB": {"Mn": [2.73, -2.73], "Au": [0.06, -0.06], "O3": [0.04, -0.04]}, "with_spin_orbit": {"sizes_of_spin_moments_μB": {"Mn": 2.74}}, "without_it_on_the_same_k_points": {"sizes_of_spin_moments_μB": {"Mn": 2.73}}, "list_of_orders": [{"order": "parallel spins", "energy_meV_per_magnetic_atom": 0}, {"order": "the ground state's order (spins opposed in all of the Mn–Mn pairs at 5.02 Å and half at 5.86 Å)", "energy_meV_per_magnetic_atom": 13.7}, {"order": "spins opposed in half of the Mn–Mn pairs at 5.02 Å and 1/4 at 5.86 Å", "energy_meV_per_magnetic_atom": 24}, {"order": "spins opposed in half of the Mn–Mn pairs at 5.02 Å and half at 5.86 Å", "energy_meV_per_magnetic_atom": 36}]}, "ground_state": {"method": "r²SCAN+U", "program": "dft", "energy_above_hull_meV_per_atom": 199}, "notes_on_the_results": {"notes": ["By their coarse meshes of k-points, the list's energies can be several meV off.", "Spins are opposed in all of the Mn–Mn pairs at 4.99 Å and in half at 5.83 Å. The spins form (111) layers 1.7 Å apart, two up and two down.", "This is the lowest state found from 14 collinear starts. The list's distances and energies, per Mn, are from rougher runs with fewer k-points, on the structure relaxed from parallel spins. With the two compared states relaxed and with the full k-points, this state lies 24 meV per Mn below parallel spins. The list leaves out further states, from +37 up.", "This order ends lower than in the list, after a relaxation that shifts atoms by up to 0.10 Å.", "The electrons with a U may settle in several states, and this is the lowest that a search found in this cell. A run that starts from free atoms' orbitals, with high parallel spins, ends instead in a metal. That lies 7 meV per atom above the lowest state that a search of the orbitals finds, with both on a starting guess that a learned potential had relaxed and DFT hadn't."]}}